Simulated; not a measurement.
{"formula": "ZnBe2Te3", "space_group": "Cc", "property": "lattice thermal conductivity", "of": {"temperature_K": 300}, "method": {"name": "the phonons' Boltzmann equation with three-phonon, four-phonon and isotope scattering, and wave-like tunnelling between branches, on forces from r²SCAN", "program": "The DFT code, phono3py 4.13 and FourPhonon 1.3, with our own scripts for the force constants", "known_error": "In our test of r²SCAN near 300 K on 44 crystals that are bonded in three dimensions, it lay typically 13% above single crystals' measured values and 50% above polycrystals', and one in ten was off by a factor of 2."}, "notes": ["Zn and Be are ordered here on sites with like surroundings, over which a real sample may mix them at random. The conductivity is the ordered model's. Scattering by disorder is left out, so the disordered alloy's may be several times lower, above all where it mixes unlike masses.", "The conductivity is a mean over directions, for the perfect lattice as it is at 0 K, whether or not that survives to this temperature.", "The force constants were fitted to the forces in 142 randomly displaced supercells, with Born charges found by perturbation theory with r²SCAN.", "The strongest bonds set the cubic forces' share, which says little of a loosely held atom.", "The carriers' medians are weighted by the heat that each mode carries, and that of the free path needn't be the product of the other two. These medians follow whichever modes still carry the heat, so more scattering can raise them.", "Branches are counted from the lowest at each wavevector.", "The phonons' mesh has 810 wavevectors, and a listed mode's share of the heat is that of all its equivalent wavevectors together. The modes nearest Γ also stand for the longer waves that the mesh misses, so their shares, and those of the lowest frequencies, depend on the mesh.", "Tunnelling between branches is in the conductivity, and is left out of the shares of the heat and of the medians.", "The grains' walls are taken to scatter every phonon. The values by axis within one grain have the bulk crystal's tunnelling.", "An element's sites are numbered in the order in which the structure lists them.", "Wavevectors q are in the reciprocal axes of the conventional cell.", "The values leave out spin–orbit coupling.", "The remaining notes are on the crystal's structure and ground state.", "The gap in r²SCAN is typically 20 to 30% too narrow, by our tests.", "With spin–orbit coupling a gap in r²SCAN is usually too narrow, so it needn't be nearer the real one than the gap without."], "structure": {"cell": {"a": 7.108, "b": 12.336, "c": 7.1, "beta": 109.23}, "sites": [["Zn", "4a", 0, 0.0858, 0], ["Be", "4a", 0.0001, 0.4168, 0.0009], ["Be", "4a", 0.0013, 0.2538, 0.5014], ["Te", "4a", 0.1082, 0.4181, 0.3688], ["Te", "4a", 0.1328, 0.26, 0.8704], ["Te", "4a", 0.1368, 0.0931, 0.39]], "relaxed_in": "r²SCAN", "starting_structure": "a calculated one from the Alexandria database"}, "values": {"conductivity_W_per_m_K": 17, "conductivity_by_axis_W_per_m_K": {"a": 18, "b": 16, "c": 18}, "principal_conductivities_W_per_m_K": [16, 18, 19], "isotopically_pure_conductivity_W_per_m_K": 19, "conductivity_in_100_nm_grains_W_per_m_K": 6.7, "conductivity_by_axis_within_one_100_nm_grain_W_per_m_K": {"a": 6.9, "b": 5.9, "c": 7.0}, "frequency_below_which_heat_is_carried_in_100_nm_grains_cm-1": {"50%": 66, "90%": 126}, "percent_of_heat_by_the_lowest_three_branches_in_100_nm_grains": 47, "lattice_thermal_diffusivity_mm2_per_s": 12, "isochoric_heat_capacity_MJ_per_m3_K": 1.49, "heat_carriers": {"median_free_path_nm": 210, "median_speed_km_per_s": 2.3, "median_lifetime_ps": 78, "percent_of_heat_capacity_that_carries_half_the_heat": 0.93}, "frequency_below_which_heat_is_carried_cm-1": {"50%": 39, "90%": 106}, "percent_of_heat_by_frequency_cm-1": {"0 to 20": 17, "20 to 40": 34, "40 to 60": 20, "60 to 80": 9, "80 to 100": 7, "100 to 120": 7, "120 to 140": 4, "over 140": 2}, "percent_of_heat_by_branch": {"1": 34, "2": 21, "3": 19, "4": 3, "5": 2, "6": 1, "7 to 36": 20}, "modes_that_carry_the_most_heat": [{"branch": 1, "at": "q = (1/9, 1/5, 0)", "equivalent_wavevectors": 4, "frequency_cm-1": 19, "speed_km_per_s": 2.7, "lifetime_ps": 450, "percent_of_heat": 2.1}, {"branch": 1, "at": "q = (0, 1/5, 1/9)", "equivalent_wavevectors": 4, "frequency_cm-1": 19, "speed_km_per_s": 2.7, "lifetime_ps": 430, "percent_of_heat": 2.0}, {"branch": 3, "at": "q = (0, 1/5, 0)", "equivalent_wavevectors": 2, "frequency_cm-1": 24, "speed_km_per_s": 4.4, "lifetime_ps": 270, "percent_of_heat": 2.0}, {"branch": 1, "at": "q = (0, 1/5, 0)", "equivalent_wavevectors": 2, "frequency_cm-1": 12, "speed_km_per_s": 2.1, "lifetime_ps": 1100, "percent_of_heat": 1.8}, {"branch": 2, "at": "q = (1/9, 0, 0)", "equivalent_wavevectors": 2, "frequency_cm-1": 14, "speed_km_per_s": 2.5, "lifetime_ps": 770, "percent_of_heat": 1.7}, {"branch": 3, "at": "q = (1/9, 0, −1/9)", "equivalent_wavevectors": 2, "frequency_cm-1": 26, "speed_km_per_s": 4.0, "lifetime_ps": 290, "percent_of_heat": 1.7}, {"branch": 3, "at": "q = (1/9, 0, 0)", "equivalent_wavevectors": 2, "frequency_cm-1": 26, "speed_km_per_s": 4.6, "lifetime_ps": 210, "percent_of_heat": 1.6}, {"branch": 3, "at": "q = (1/9, 1/5, 0)", "equivalent_wavevectors": 4, "frequency_cm-1": 34, "speed_km_per_s": 4.3, "lifetime_ps": 140, "percent_of_heat": 1.5}], "heat_capacity_weighted_anharmonic_linewidth_percent_of_frequency": 0.52, "cubic_forces_at_classical_thermal_displacements_percent_of_harmonic": 18, "four_phonon_percent_of_heat_carrying_phonons_scattering": 7, "tunnelling_percent_of_conductivity": 1}, "ground_state": {"method": "r²SCAN", "program": "dft", "energy_above_hull_meV_per_atom": 10, "magnetic_order": "none"}, "notes_on_the_results": {"notes": ["The direction of the lowest principal value lies along b.", "The conductivity would be 9% higher without four-phonon scattering, and 1% lower in the relaxation-time approximation.", "Our own correction for the longest sound waves, which phono3py's mesh samples poorly, gives 13% of the conductivity.", "By the fitted force constants, the lowest optical mode at Γ is 59 cm⁻¹, moving the atoms mostly along b, with 74% of its kinetic energy on Te (31% on Te3 and 24% on Te2) and 23% on Zn; and the lowest mode of the waves that double the cell, at q = (0, 0, 1/2), is 48 cm⁻¹, moving the atoms mostly along b, with 78% of its kinetic energy on Te (29% on Te3 and 25% on Te2) and 19% on Zn.", "A separate calculation of its harmonic spectrum, by frozen waves, found no imaginary mode at its own wavevectors."]}, "run_times": {"this_property": ["Drawing of randomly displaced supercells: 2 s on 4 vCPUs (AMD EPYC).", "r²SCAN single point, 140 runs: from 8 s (48 atoms, 6 k-points) to 42 s (60 atoms, 6 k-points) on 16 vCPUs, summing to 37 min.", "r²SCAN single point, 6 runs (36 atoms): from 20 s (6 k-points) to 24 s (2×2×2 k-mesh) on 4 vCPUs (AMD EPYC), summing to 2.2 min.", "r²SCAN DFPT permittivity and Born charges with their ground state (12 atoms, 60 k-points, 5×5×5 k-mesh for the density and further k-points of its own for the field's response): 68 s on 16 vCPUs (AMD EPYC).", "phono3py and FourPhonon, phonon Boltzmann transport with three-phonon scattering and randomly sampled four-phonon processes, after a fit of force constants to given forces (12 atoms, 810 three-phonon q-points): 11 min on 16 vCPUs (AMD EPYC).", "Together these used 13 vCPU-hours."]}}